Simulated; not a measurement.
{"formula": "Sc3Ag2Al2", "space_group": "Cmmm", "property": "relaxed structure and formation energy", "method": {"name": "r²SCAN", "program": "dft", "known_error": "On alloys and other crystals with few anions or none in our tests, it missed measured formation enthalpies by 0.05 eV per atom and volumes by 1.5% on average. Its competing phases and elements may have used any of our builds. Put on one zero, their energies agreed within 0.13 meV per atom in nine of ten, but about one magnetic run in fifty ended in another state."}, "notes": ["A learned potential took the relaxation's first steps, and DFT finished it. No distortion of lower symmetry was looked for, except any that an order of spins or orbitals brings, so the crystal may be unstable against one.", "The hull is built from a list of measured and predicted phases of these elements, in the same method. Most of those were relaxed by a learned potential and then loosely by DFT, which in a few left the potential's cell as it was.", "In our tests the cohesive energies of 22 transition metals missed by 0.4 eV per atom on average, and a compound carries its elements' errors in proportion.", "The states at the Fermi level are averaged over about 0.1 eV.", "A label such as Sc1 counts that element's sites, in the structure's order.", "The formation energy is relative to hcp Sc (ferromagnetic in r²SCAN, unlike the real metal; the moments lower that metal by about 40 meV per Sc atom), fcc Ag and fcc Al.", "Our list of phases has no other structure of this formula, so none was compared."], "values": {"formation_energy_eV_per_atom": -0.299, "energy_above_hull_meV_per_atom": 99, "cohesive_energy_eV_per_atom": 3.87, "band_gap_eV": 0.0, "states_at_fermi_level_per_eV_per_atom": 0.77, "unenhanced_sommerfeld_coefficient_mJ_per_K2_per_mol_of_atoms": 1.82, "density_g_per_cm3": 4.96, "volume_Å3_per_atom": 19.34, "magnetic_order": "none", "dimensions_of_bonding": 3, "is_polar": false, "nearest_neighbours_Å": {"Al–Al": 2.56, "Ag–Al": 2.74, "Sc–Al": 2.89, "Sc–Ag": 3.06}, "neighbours": {"Sc1": "8 Ag at 3.06 Å and 4 Sc (2 at 3.14 and 2 at 3.20 Å) [cuboctahedron]", "Sc2": "6 Al (4 at 2.89 and 2 at 3.00 Å), 4 Ag at 3.13 Å and 3 Sc (1 at 3.14 and 2 at 3.20 Å)", "Ag": "1 Al at 2.74 Å, 3 Ag (1 at 3.01 and 2 at 3.20 Å) and 8 Sc (4 at 3.06 and 4 at 3.13 Å) [cuboctahedron]", "Al": "4 Al (2 at 2.56 and 2 at 3.20 Å), 1 Ag at 2.74 Å and 6 Sc (4 at 2.89 and 2 at 3.00 Å)"}, "lowest_mixture_of_other_formulas": [{"formula": "ScAl", "space_group": "Pbam", "share_of_atoms": 0.571, "formation_energy_eV_per_atom": -0.479, "structure_is_from": "OQMD"}, {"formula": "ScAg2", "space_group": "I4/mmm", "share_of_atoms": 0.429, "formation_energy_eV_per_atom": -0.292, "structure_is_from": "the Materials Project"}], "energy_above_that_mixture_meV_per_atom": 99}, "structure": {"cell": {"a": 4.259, "b": 19.848, "c": 3.203}, "sites": [["Sc", "2a", 0, 0, 0], ["Sc", "4i", 0, 0.1582, 0], ["Ag", "4j", 0, 0.4242, 0.5], ["Al", "4j", 0, 0.286, 0.5]], "relaxed_in": "r²SCAN", "before_relaxation": {"source": "a calculated one from the Alexandria database", "space_group": "Cmmm", "cell": {"a": 4.285, "b": 20.068, "c": 3.192}, "sites": [["Sc", "2a", 0, 0, 0], ["Sc", "4i", 0, 0.1581, 0], ["Ag", "4j", 0, 0.4239, 0.5], ["Al", "4j", 0, 0.2859, 0.5]]}}, "notes_on_the_results": {"notes": ["No lower state came from starting with parallel or opposed spins."]}, "run_times": {"relaxation_and_ground_state": ["The learned potential PET-MAD, first guess at the structure, which DFT may not use (7 atoms): 9 s on 4 vCPUs (Intel Xeon).", "r²SCAN single point, 15 runs: from 8 s (7 atoms, 224 k-points, light settings) to 38 s (14 atoms, 120 k-points, spin-polarised, light settings) on 4 vCPUs (Intel Xeon), summing to 5.0 min.", "r²SCAN single point, 2 runs (14 atoms, 120 k-points, spin-polarised, light settings): 9 to 11 s each on 16 vCPUs (Intel Xeon).", "r²SCAN relaxation (7 atoms, 280 k-points, 7 steps): 7 s on 16 vCPUs (Intel Xeon).", "r²SCAN single point with band energies (7 atoms, 324 k-points, bands at 276 k-points): 10 s on 16 vCPUs (Intel Xeon).", "Together these used 30 vCPU-minutes."]}}